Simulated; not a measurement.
{"material": "amorphous Fe₆₆B₂₄Si₁₀", "nominal_atomic_percent": {"B": 24.0, "Fe": 66.0, "Si": 10.0}, "how_its_cells_were_made": "The learned potential PET-OMat-S 1.0 cooled 4 melts of about 100 atoms (starting temperature 2400 to 2600 K) at 67 to 72 K/ps, with its pressure corrected to DFT's, to 45% of their starting temperature, and then to 300 K in a few ps. VASP, in r²SCAN at one k-point, with collinear spin from a ferromagnetic start, then relaxed each glass's atoms and volume at 0 K. So fast a quench leaves more disorder than a real glass has, and the composition may really crystallise or unmix.", "cell": "Number 2 of 4. One cell's values scatter about the glass's.", "atoms_in_the_cell": {"B": 24, "Fe": 66, "Si": 10}, "structure": {"method": "A learned potential's quench, relaxed in r²SCAN by VASP.", "cubic_cell_side_angstrom": 10.086, "positions_angstrom": {"B": [[3.36, 8.22, 7.12], [2.03, 6.25, 2.89], [0.9, 3.47, 1.55], [7.84, 2.16, 5.03], [3.19, 6.66, 10.06], [7.65, 2.25, 6.77], [5.19, 3.53, 6.89], [4.29, 5.76, 8.88], [9.89, 0.08, 7.68], [3.03, 7.51, 3.62], [4.09, 3.13, 1.09], [2.15, 8.65, 5.86], [3.21, 7.08, 8.37], [8.07, 5.27, 7.06], [9.92, 2.9, 2.78], [7.04, 0.86, 7.58], [2.2, 3.05, 8.51], [2.6, 3.7, 5.38], [10.01, 8.77, 8.67], [4.75, 3.85, 2.59], [8.06, 7.84, 2.14], [6.88, 8.99, 2.52], [8.13, 2.76, 0.05], [9.24, 0.07, 9.57]], "Fe": [[9.8, 5.66, 5.49], [4.12, 5.11, 0.9], [0.44, 4.99, 3.22], [2.33, 2.45, 0.46], [4.24, 7.96, 5.23], [2.3, 5.58, 4.83], [5.97, 0.62, 1.98], [0.7, 3.05, 4.82], [4.23, 3.53, 8.98], [9.81, 8.29, 6.49], [0.99, 9.64, 0.36], [2.23, 5.16, 8.88], [7.58, 7.08, 6.07], [6.18, 2.53, 3.67], [6.95, 4.03, 5.75], [2.49, 7.81, 1.63], [4.7, 8.76, 2.65], [4.25, 5.94, 3.26], [6.33, 8.71, 0.2], [9.89, 5.92, 7.82], [1.7, 9.32, 7.83], [4.7, 1.33, 0.14], [0.83, 0.17, 5.29], [6.02, 5.31, 7.57], [9.21, 3.55, 6.72], [2.76, 9.54, 3.91], [8.53, 3.79, 4.0], [0.32, 3.57, 9.38], [2.64, 3.87, 2.94], [9.83, 1.69, 0.82], [7.25, 0.86, 9.97], [3.56, 0.14, 6.42], [3.8, 8.83, 9.67], [3.7, 5.12, 6.86], [4.53, 3.8, 4.77], [0.04, 7.24, 1.97], [7.6, 6.17, 1.13], [1.48, 1.55, 2.67], [8.11, 4.45, 9.02], [1.39, 4.23, 6.92], [7.65, 6.81, 8.61], [4.03, 1.84, 2.66], [6.51, 4.93, 3.12], [8.6, 0.51, 6.09], [9.38, 1.18, 3.73], [3.45, 2.53, 6.85], [7.82, 9.15, 8.11], [6.48, 2.77, 8.48], [8.98, 4.23, 1.41], [8.87, 1.75, 8.38], [1.63, 5.36, 1.06], [8.6, 9.84, 1.72], [1.02, 7.61, 4.33], [6.32, 9.22, 6.1], [1.74, 6.85, 6.83], [5.82, 1.68, 6.05], [5.33, 7.65, 7.77], [1.05, 1.72, 7.27], [8.8, 8.61, 4.14], [7.91, 2.19, 2.15], [6.5, 7.38, 3.69], [5.27, 0.15, 8.24], [8.86, 8.15, 0.11], [1.33, 7.43, 9.49], [7.19, 0.31, 4.06], [6.17, 3.24, 0.94]], "Si": [[4.88, 0.33, 4.39], [8.52, 6.18, 3.49], [9.69, 5.91, 10.07], [0.67, 9.45, 2.79], [6.07, 5.25, 9.8], [2.76, 1.74, 4.7], [5.37, 6.94, 1.45], [2.94, 0.99, 8.71], [3.05, 0.09, 1.46], [5.51, 5.99, 5.35]]}}, "density": {"method": "The volume that VASP's r²SCAN gave after the learned potential's quench.", "known_error": "Against 31 measured amorphous metals it was 3% high on average, and its root-mean-square error in a change was 9%.", "g_per_cm3": 6.84}}